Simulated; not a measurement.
{"formula": "CsTl2SeF", "space_group": "P2_1/m", "property": "spin–orbit splittings at the band edges", "method": {"name": "r²SCAN with spin–orbit coupling", "program": "dft", "known_error": "In our tests on 11 semiconductors with no atom heavier than tellurium, r²SCAN's split-off energies were typically 5% under the measured ones (in Carrier and Wei, arXiv:cond-mat/0403409), while its gaps are usually too narrow, and its spin splittings have had only one test against measurement (Sakano et al., arXiv:1205.3005)."}, "notes": ["The bands, and so the gap, were made self-consistent with spin–orbit coupling, with no atom moved.", "The crystal has an inversion, which with time reversal keeps every level twofold, so no band's spins are split.", "Coordinates of k are in the reciprocal axes of the conventional cell.", "The remaining notes are on the crystal's structure and ground state.", "Without spin–orbit coupling, the gap in r²SCAN+rVV10 of a halide of Tl or Pb is typically about 10% too narrow.", "With spin–orbit coupling a gap in r²SCAN+rVV10 is usually too narrow, so it needn't be nearer the real one than the gap without."], "caution": "The crystal's structure or ground state is in some doubt; see the notes after the results.", "structure": {"cell": {"a": 7.686, "b": 4.499, "c": 9.057, "beta": 98.39}, "sites": [["Cs", "2e", 0.2327, 0.25, 0.4622], ["Tl", "2e", 0.1219, 0.25, 0.8909], ["Tl", "2e", 0.6261, 0.25, 0.8628], ["Se", "2e", 0.6388, 0.25, 0.2011], ["F", "2e", 0.9659, 0.25, 0.6488]], "relaxed_in": "r²SCAN+rVV10", "starting_structure": "a calculated one from the Alexandria database"}, "values": {"r²SCAN_gap_without_the_coupling_eV": 1.31, "r²SCAN_gap_with_the_coupling_eV": 1.17, "valence_top_at": "near k = (0.17, 0, −0.33)", "conduction_bottom_at": "near k = (0.17, 0, −0.29)", "valence_spin_splitting_meV": 0, "valence_spin_splitting_coefficient_α_eV_Å": 0, "conduction_spin_splitting_meV": 0, "conduction_spin_splitting_coefficient_α_eV_Å": 0}, "ground_state": {"method": "r²SCAN+rVV10", "program": "dft", "energy_above_hull_meV_per_atom": 55, "magnetic_order": "none"}, "notes_on_the_results": {"notes": ["Without the coupling, neither edge is a threefold level that lies clear of the other bands, so no split-off energy is given.", "The remaining notes are on the crystal's structure and ground state.", "The crystal's strongest bonds, judged by their lengths, formed layers before its relaxation, and now form a three-dimensional network."]}, "run_times": {"this_property": ["r²SCAN single point, 2 runs (10 atoms): 17 s (32 k-points) and 26 s (140 k-points) on 4 vCPUs (Intel Xeon).", "r²SCAN single point with band energies (10 atoms, 32 k-points, bands at 93 k-points): 19 s on 16 vCPUs (Intel Xeon).", "r²SCAN single point with band energies, 3 runs (10 atoms, 32 k-points): from 15 s (bands at 10 k-points) to 37 s (bands at 40 k-points) on 4 vCPUs (Intel Xeon), summing to 89 s.", "r²SCAN+SOC single point with band energies (10 atoms, 32 k-points, with a search for the band edges over many further k-points): 14 s on 16 vCPUs (Intel Xeon).", "Together these used 18 vCPU-minutes."]}}